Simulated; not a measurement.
{"formula": "AgRuF6", "space_group": "P-31c", "property": "effective masses", "method": {"name": "r²SCAN without spin–orbit coupling or phonons, as the bare bands' conductivity masses, averaged over each edge's carriers at 300 K", "program": "The DFT code and BoltzTraP2 26.3.1"}, "notes": ["A carrier's mass is the harmonic mean over directions.", "The distance to the next band is the least at one k-point, among the states within 0.1 eV of the edge.", "The masses are averaged over magnetic domains.", "The moments are held in their order, which a real crystal may have lost at 300 K. Another order, even of nearly the same energy, can halve or double a heavy mass.", "Values are capped at 50 mₑ. A heavier mass is only rough, and the interpolation's noise can make it far too light.", "The remaining notes are on the crystal's structure and ground state.", "r²SCAN can choose the wrong magnetic order, or give one to a crystal that really has none."], "caution": "Some of these results are doubtful; see the notes after them.", "values": {"electron_mass_mₑ": 18, "electron_masses_by_direction_mₑ": {"in the ab plane": 13, "along c": "over 50"}, "electron_density_of_states_mass_mₑ": 18, "effective_density_of_conduction_states_at_300_K_per_cm3": 2e+21, "distance_to_the_next_conduction_band_of_its_spin_eV": 0.0, "hole_mass_mₑ": 16, "hole_masses_by_direction_mₑ": {"in the ab plane": 18, "along c": 14}, "hole_density_of_states_mass_mₑ": 17, "effective_density_of_valence_states_at_300_K_per_cm3": 1.7e+21, "distance_to_the_next_valence_band_of_its_spin_eV": 0.0}, "structure": {"cell": {"a": 5.176, "c": 10.136}, "sites": [["Ag", "2c", "1/3", "2/3", 0.25], ["Ru", "2b", 0, 0, 0], ["F", "12i", 0.0162, 0.3023, 0.6081]], "relaxed_in": "r²SCAN", "starting_structure": "a calculated one from the Alexandria database"}, "ground_state": {"method": "r²SCAN", "program": "dft", "energy_above_hull_meV_per_atom": 0, "magnetic_order": "antiferromagnetic"}, "notes_on_the_results": {"notes": ["Electrons: 13.3 mₑ in the ab plane and 64 along c, with a harmonic mean of 18.0. Their density-of-states mass, with all bands and valleys, is 18.4 mₑ. Two bands of one spin meet at the edge, to within 5 meV.", "The gap of these bands, 1.08 eV, is well under HSE06's, 2.07, so their edges may be other states than the real ones, or have other shapes.", "The magnetic cell is twice as large as the crystal's primitive cell. That folds the bands, so the next band can be the same one, brought from another wavevector.", "The remaining notes are on the crystal's structure and ground state.", "Without a U, the gap in r²SCAN of a compound with moments on an open d shell can be several times too narrow.", "The ground state leaves out spin–orbit coupling, which is strong on Ru, and can change or remove the moments, and with them the order and any gap."], "on_the_method": {"known_error": "We have no test on magnets or on bands as narrow as its electrons' and holes', whose masses depend strongly on the functional, and whose real carriers often hop as small polarons."}}, "run_times": {"this_property": ["r²SCAN single point with band energies, 8 runs (32 atoms, 128 k-points, spin-polarised): from 37 s (bands at 1 k-point) to 1.9 min (bands at 160 k-points) on 16 vCPUs (AMD EPYC), summing to 11 min.", "BoltzTraP2, band interpolation and Boltzmann transport (32 atoms, 28 bands, 334 irreducible k-points): 8 s on 4 vCPUs (AMD EPYC).", "Together these used 3.0 vCPU-hours."]}}